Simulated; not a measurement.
{"series": "Knocking atoms off a rearranged form of amorphous Si₃N₄ with F and NH, along the normal", "what_changes": "the kicked atoms", "about": "These values are gathered from the members' own records, and the series may have further members that aren't given here. A pair of members is compared in the methods that have both. The methods disagree on it if two put it in opposite orders, each by more than any stated margin, and it's otherwise too close to tell if one is within that margin. Signs are counted likewise. A percentage is null where the mean size is within the margin. Agreement between methods doesn't show that they're right.", "quantities": [{"quantity": "the least kick that takes it off, in eV", "methods_and_checks": ["Molecular dynamics in r²SCAN in VASP, on few k-points, with each threshold found to within 3%. Where surfaces are compared, each has one site, chosen for its few bonds to the host, and beside a foreign atom if any is. It needn't be the easiest site. A group's atoms all get the same velocity, and the threshold for a recoil of just one of them could be quite different. A sample was searched again in other functionals. Three thresholds in r²SCAN were checked against electron-beam damage. A threshold's largest part is the energy to free an atom, which was checked by 24 elements' cohesive energies, without zero-point or spin–orbit terms. In r²SCAN those are a mean of 0.36 eV (6%) off, and the differences between elements 0.51 eV (25%), of which 94% have the right sign. The three thresholds meet the marks that were set beforehand, and those differences miss theirs, of 20%. Neither check has a surface of this sort, so it's unchecked."], "members": [{"member": "H from atom 80, with 1 bond to N", "r²SCAN": 5.65}, {"member": "N from atom 74, with 3 bonds to Si", "r²SCAN": 10.9}, {"member": "NH from atom 76, with 2 bonds to Si", "r²SCAN": 8.44}, {"member": "Si from atom 73, with 4 bonds to N", "note": "It probably has to squeeze past another atom.", "r²SCAN": 18.0}, {"member": "SiF from atom 75, with 3 bonds to N", "note": "After a weaker kick it comes back while moving fast sideways, and might then bounce off.", "r²SCAN": 16.1}]}, {"quantity": "the frozen removal energy, in eV", "methods_and_checks": ["In VASP, on few k-points. The energy to take the kicked atoms far away with every atom frozen, theirs and the slab's, as single points on the r²SCAN structure. The slab and the free atoms are each neutral, and each the lowest that a few starting spins led to. The other methods start from r²SCAN's electronic states, and only rVV10 has long-range dispersion. Nothing relaxes, so it's more than a desorption energy. It can't be measured."], "members": [{"member": "H from atom 80, with 1 bond to N", "r²SCAN": 5.05, "r²SCAN+rVV10": 5.08, "PBEsol": 5.22, "RPBE": 4.84, "HSE06": 5.16}, {"member": "N from atom 74, with 3 bonds to Si", "r²SCAN": 9.56, "r²SCAN+rVV10": 9.64, "PBEsol": 9.93, "RPBE": 9.01, "HSE06": 9.6}, {"member": "NH from atom 76, with 2 bonds to Si", "r²SCAN": 6.86, "r²SCAN+rVV10": 6.95, "PBEsol": 7.2, "RPBE": 6.34, "HSE06": 6.89}, {"member": "Si from atom 73, with 4 bonds to N", "r²SCAN": 14.87, "r²SCAN+rVV10": 15.03, "PBEsol": 15.59, "RPBE": 13.86, "HSE06": 15.31}, {"member": "SiF from atom 75, with 3 bonds to N", "r²SCAN": 12.24, "r²SCAN+rVV10": 12.46, "PBEsol": 12.46, "RPBE": 11.02, "HSE06": 12.41}], "agreement": {"margin": 0.1, "all methods": {"on_each_member's_sign": {"agree": 5, "disagree": 0}, "on_each_pair's_order": {"agree": 10, "disagree": 0}}, "r²SCAN+rVV10 against r²SCAN": {"on_each_member's_sign": {"agree": 5, "disagree": 0}, "on_each_pair's_order": {"agree": 10, "disagree": 0}, "mean_difference": 0.116, "mean_absolute_difference_as_percent_of_the_mean_size": 1.2, "mean_absolute_difference_in_changes_between_members_as_percent_of_their_mean_size": 1.8}, "PBEsol against r²SCAN": {"on_each_member's_sign": {"agree": 5, "disagree": 0}, "on_each_pair's_order": {"agree": 10, "disagree": 0}, "mean_difference": 0.364, "mean_absolute_difference_as_percent_of_the_mean_size": 3.7, "mean_absolute_difference_in_changes_between_members_as_percent_of_their_mean_size": 5.0}, "RPBE against r²SCAN": {"on_each_member's_sign": {"agree": 5, "disagree": 0}, "on_each_pair's_order": {"agree": 10, "disagree": 0}, "mean_difference": -0.702, "mean_absolute_difference_as_percent_of_the_mean_size": 7.2, "mean_absolute_difference_in_changes_between_members_as_percent_of_their_mean_size": 10.0}, "HSE06 against r²SCAN": {"on_each_member's_sign": {"agree": 5, "disagree": 0}, "on_each_pair's_order": {"agree": 10, "disagree": 0}, "mean_difference": 0.158, "mean_absolute_difference_as_percent_of_the_mean_size": 1.6, "mean_absolute_difference_in_changes_between_members_as_percent_of_their_mean_size": 3.8}}}]}